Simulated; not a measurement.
{"formula": "Ba3Cu2As4", "space_group": "C2/m", "property": "plasma frequency and Fermi velocity", "method": {"name": "r²SCAN+rVV10", "program": "The DFT code and BoltzTraP2 26.3.1", "known_error": "In our tests on 28 metals, its plasma frequencies missed the measured ones by 13% in the median and were mostly too high, most of all in the magnets Fe and FeSn, at 1.7 and 2.6 times the measured."}, "caution": "Some of these results are doubtful; see the notes after them.", "values": {"plasma_frequency_eV": null, "rms_fermi_velocity_1e5_m_per_s": null, "resistivity_times_mean_free_path_1e-16_ohm_m2": null}, "structure": {"cell": {"a": 12.22, "b": 4.283, "c": 9.177, "beta": 100.45}, "sites": [["Ba", "2a", 0, 0, 0], ["Ba", "4i", 0.3614, 0, 0.3449], ["Cu", "4i", 0.3683, 0, 0.729], ["As", "4i", 0.0895, 0, 0.3575], ["As", "4i", 0.277, 0, 0.9374]], "relaxed_in": "r²SCAN+rVV10", "starting_structure": "a calculated one from the Alexandria database"}, "ground_state": {"method": "r²SCAN+rVV10", "program": "dft", "energy_above_hull_meV_per_atom": 14, "magnetic_order": "none"}, "notes_on_the_results": {"notes": ["BoltzTraP2 interpolated the bands from 14925 irreducible k-points. The sums over the Fermi surface are at 300 K, without spin–orbit coupling. The plasma frequency is Drude's, unscreened. All electrons are taken to have one mean free path λ, which isn't calculated. Correlations that make electrons heavier are left out. The figures below failed a check, so they are only a guide, and aren't given as values.", "The plasma frequency is 1.09 eV along b, 0.76 at 7° from [10−1] and 0.32 at 9° from [101], with a root mean square of 0.79. The root-mean-square velocity is 3.83 × 10⁵ m/s. On their own k-mesh, these sums have 0.042 states per eV and atom at the Fermi level.", "The resistivity times λ is 219 × 10⁻¹⁶ Ω m² along b, 316 along [10−1] and 1400 at 16° from [101], with a harmonic mean of 355. A product of over 999 isn't given as a value, since it is only rough, and the k-mesh's noise can make it far too low.", "These figures aren't settled: between the two densest k-meshes that were used, the lowest, the middle and the highest plasma frequency differ by 0.02, 0.04 and 0.11 eV, and their root mean square by 8%.", "The remaining notes are on the crystal's structure and ground state.", "The ground state's bands, in r²SCAN+rVV10, touch or overlap only slightly, and that functional can close a real gap."]}, "run_times": {"this_property": ["r²SCAN+rVV10 single point with band energies, 23 runs (9 atoms, 200 k-points): from 14 s (bands at 112 k-points) to 55 s (bands at 1,658 k-points) on 16 vCPUs (AMD EPYC), summing to 14 min.", "BoltzTraP2, band interpolation and Boltzmann transport, 4 runs (9 atoms, 3 bands): from 2 s (112 irreducible k-points) to 13 s (1,876 irreducible k-points) on 4 vCPUs (AMD EPYC), summing to 20 s.", "BoltzTraP2, band interpolation and Boltzmann transport, 2 runs (9 atoms, 3 bands): 71 s (5,543 irreducible k-points) and 11 min (14,925 irreducible k-points) on 32 vCPUs.", "Together these used 10 vCPU-hours."]}}